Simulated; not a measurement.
{"formula": "Y8P3NS3", "space_group": "R-3m", "property": "optical response and colour of a metal", "method": {"name": "r²SCAN", "program": "dft", "known_error": "In our tests on 21 metals, its reflectance near 633 nm missed the measured one by 4 percentage points in the median, but by 19 to 28 in copper, TiN and AuAl₂, and in an earlier test by 38 in VN."}, "notes": ["The spectrum is that of independent particles, without local fields or spin–orbit coupling. The free electrons' damping isn't calculated, but taken as 0.1 eV. The transitions between bands are smeared by 0.1 eV, and their lifetimes, which would smooth peaks and dips, are left out.", "A reflectance is a flat surface's at normal incidence, and the colour is that of its mirror reflection in daylight. They and ε are means over polarisations. The film is free-standing and has that mean ε, and the sunlight is AM1.5G. The sphere is far smaller than the wavelength, and a value for a range is a mean over photon energy. The dip is the lowest clear local minimum from 390 to 750 nm, and its place is only rough.", "The lowest plasmon is taken as the first energy at which ε₁ rises through zero with an ε₂ under 2, or under 5 if that zero is sharp. The strongest peak of energy loss can lie far higher. Over 8 eV ε₁ often grazes zero, so the plasmon can be many eV wide, and another zero could have counted. Its energy hasn't been tested against measurement."], "values": {"unscreened_plasma_energy_of_free_electrons_eV": 3.07, "least_unscreened_plasma_energy_over_polarisations_eV": 2.98, "polarisation_of_plasmon_and_onset": "none, as they are those of the mean ε", "lowest_plasmon_eV": 16.53, "interband_onset_eV": null, "reflectance_percent": {"450 nm": 25, "550 nm": 16, "633 nm": 26, "650 nm": 31}, "permittivity_at_633_nm": {"ε1": 0.04, "ε2": 3.6}, "dip_in_reflectance": {"wavelength_nm": 540, "reflectance_percent": 16}, "interband_ε2": {"0.5 eV": 48, "0.75 eV": 16, "1 eV": 13, "1.25 eV": 11, "1.5 eV": 7.0, "2 eV": 3.3, "3 eV": 6.9, "5 eV": 6.0}, "colour_CIELAB": {"L*": 50, "a*": 14, "b*": -11, "C*": 18}, "sunlight_absorbed_by_an_opaque_piece_percent": 56, "daylight_through_a_10_nm_film_percent": 70, "width_of_hyperbolic_range_eV": 0.0, "absorption_of_a_small_sphere_in_water_um2_per_um3": {"400 to 700 nm": 18, "700 to 1350 nm": 17}, "mean_interband_ε2_from_800_to_2500_nm": 16}, "structure": {"cell": {"a": 7.814, "c": 19.07}, "sites": [["Y", "6c", 0, 0, 0.2475], ["Y", "18h", 0.1524, 0.8476, 0.0778], ["P", "9d", 0.5, 0, 0.5], ["N", "3a", 0, 0, 0], ["S", "9e", 0.5, 0, 0]], "relaxed_in": "r²SCAN", "starting_structure": "a calculated one from the Alexandria database"}, "ground_state": {"method": "r²SCAN", "program": "dft", "energy_above_hull_meV_per_atom": 78, "magnetic_order": "none"}, "notes_on_the_results": {"notes": ["The free electrons' plasma energy is 3.07 eV (3.0 across c and 3.2 along c). The mean ε₁ first rises through zero at 1.96 eV, but with an ε₂ of 3.7 that is too damped to count as a plasmon. With such a loss a zero counts only if its width is under a fifth of its energy, and this one's width is 0.64 eV. The lowest zero that is sharp, or has little loss, is the plasmon at 16.53 eV.", "Up to 8 eV, the mean ε₂ of the transitions between bands has local peaks of 7.2 at 3.1 eV and 7.6 at 5.6 eV. It is already over 1 at 0.3 eV, the lowest energy that is looked at, so no onset is given. A clear window, in which it stays under 1 just above the plasmon, is looked for only where the plasmon lies under 5 eV.", "At 633 nm, by axis, ε is 0.12 + 3.9i across c and −0.14 + 3.0i along c.", "Between 0.5 and 5 eV, a small sphere of it in water absorbs with its most prominent peak at 1.84 eV, where its cross-section for each volume is 35 μm² per μm³ and ε is −1.5 + 3.8i for the polarisation that absorbs most. The sphere's plasmon needs ε₁ near −3.5 and a small ε₂.", "From 7.28 eV to 7.78 eV, ε₁ is negative for one polarisation and positive for another. But to count as hyperbolic it has to be larger in size than ε₂ in both, and no such range is 0.05 eV wide. Within that stretch it comes nearest at 7.70 eV, where ε is −0.35 + 5.8i across c and 0.41 + 6.1i along c."]}, "run_times": {"this_property": ["r²SCAN single point with independent-particle optics (15 atoms, 6×6×6 k-mesh, 199 bands, k·p interpolation between the k-points): 4.2 min on 4 vCPUs (Intel Xeon)."]}}